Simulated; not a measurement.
{"formula": "NaAsSe2", "space_group": "Pbca", "property": "the band gap in LAK, TASK, mTASK or HLE17, semilocal stand-ins for a hybrid", "method": {"name": "a meta-GGA made for gaps, starting from the crystal as relaxed in r²SCAN+rVV10", "program": "VASP 6.6.1", "settings": {"functional": "LAK"}, "run_in": "LAK", "in_general": "Each meta-GGA is self-consistent on the ground state's structure and magnetic order, without spin–orbit coupling. Against measured gaps, our mean signed errors for s–p semiconductors and for insulators over 4.5 eV were: TASK +0.1 and −0.5 eV, mTASK +0.4 and +0.5, LAK −0.2 and −2.4, HLE17 −0.3 and −1.7, and r²SCAN −0.6 and −2.5. All were low for oxides with empty d shells, and TASK averaged −0.7 in oxides and fluorides. VASP gives the levels, and our own scripts find the band edges. Any check in GPAW calls Libxc through a wrapper of our own for LAK and HLE17, and makes some of its PAW files afresh."}, "structure": {"cell": {"a": 5.81, "b": 24.042, "c": 11.817}, "sites": [["Na", "8c", 0.2171, 0.2509, 0.1239], ["Na", "8c", 0.2384, 0.4985, 0.6248], ["As", "8c", 0.2083, 0.6089, 0.8548], ["As", "8c", 0.242, 0.142, 0.3547], ["Se", "8c", 0.1643, 0.1253, 0.1518], ["Se", "8c", 0.2168, 0.238, 0.3737], ["Se", "8c", 0.2147, 0.1249, 0.6517], ["Se", "8c", 0.2384, 0.513, 0.8745]], "relaxed_in": "r²SCAN+rVV10", "starting_structure": "a measured one from the Crystallography Open Database"}, "values": {"band_gap_in_LAK_in_eV": 1.33, "excess_of_the_least_direct_gap_over_the_band_gap_in_LAK_in_eV": 0}, "notes_on_the_results": {"notes": ["Band gap in LAK, by VASP, on the structure that r²SCAN+rVV10 gave: 1.33 eV, direct, at Γ.", "Band gap in r²SCAN+rVV10 itself, by our DFT code in the ground state: 1.26 eV, direct, at Γ."]}, "run_times": {"this_calculation": ["VASP, LAK ground state and band-edge search (64 atoms, 8 k-points): 40 min on 60 vCPUs (AMD EPYC)."]}}